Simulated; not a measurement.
{"formula": "K2LiGa3F12", "space_group": "R-3m", "property": "electric field gradients and quadrupole couplings", "method": {"name": "r²SCAN", "program": "dft", "known_error": "In our tests on 74 crystals, 83 quadrupole couplings of various elements lay typically 10% from the measured ones, and within 25% four times in five, though small ones can be far off."}, "notes": ["The gradients are for atoms at rest. Vzz is the tensor's principal value of largest size. A coupling is the size of eQVzz/h, for the isotope's tabulated quadrupole moment Q (Stone, IAEA, INDC(NDS)-0833, 2021). A site's number counts its element's sites in the structure's order.", "The remaining notes are on the crystal's structure and ground state.", "The gap of a halide in r²SCAN is typically 25 to 35% too narrow, by our tests."], "values": {"sites": {"K": {"Vzz_1e21_V_per_m2": 0.51, "asymmetry": 0.0, "isotope": "39K", "quadrupole_coupling_size_MHz": 0.738, "highest_NQR_line_MHz": 0.369}, "Li": {"Vzz_1e21_V_per_m2": 0.049, "asymmetry": 0.0, "isotope": "7Li", "quadrupole_coupling_size_MHz": 0.047, "highest_NQR_line_MHz": 0.024}, "Ga": {"Vzz_1e21_V_per_m2": -8.98, "asymmetry": 0.06, "Vzz_axis": "towards a neighbouring F", "isotope": "69Ga", "quadrupole_coupling_size_MHz": 37.1, "highest_NQR_line_MHz": 18.6}, "F1": {"Vzz_1e21_V_per_m2": 10.8, "asymmetry": 0.4}, "F2": {"Vzz_1e21_V_per_m2": 10.1, "asymmetry": 0.22}}}, "structure": {"cell": {"a": 7.209, "c": 17.098}, "sites": [["K", "6c", 0, 0, 0.3528], ["Li", "3a", 0, 0, 0], ["Ga", "9d", 0.5, 0, 0.5], ["F", "18h", 0.1284, 0.8716, 0.188], ["F", "18h", 0.137, 0.863, 0.9377]], "relaxed_in": "r²SCAN", "starting_structure": "a calculated one from the Alexandria database"}, "ground_state": {"method": "r²SCAN", "program": "dft", "energy_above_hull_meV_per_atom": 27, "magnetic_order": "none"}, "notes_on_the_results": {"notes": ["Among the atoms of Ga, Vzz lies along 3 different directions.", "By Löwdin's projections, Ga's p orbital along the axis of Vzz holds 0.37 electrons, and the two across it 0.36 each on average. These counts move charge from anions to cations, so they compare only between sites with like neighbours, and to about 0.03 electron. In our tests an imbalance of under 0.2 electron followed the gradient poorly."]}, "run_times": {"this_property": ["r²SCAN single point with electric field gradients (18 atoms, 175 k-points): 15 s on 4 vCPUs (Intel Xeon).", "r²SCAN single point (18 atoms, 175 k-points): 33 s on 4 vCPUs (Intel Xeon).", "Together these used 3.2 vCPU-minutes."]}}